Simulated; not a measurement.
{"formula": "Zn2GaAsO6", "space_group": "C2/c", "property": "Seebeck coefficient against doping and temperature", "of": {"carriers": "holes"}, "method": {"name": "Boltzmann equation at a constant relaxation time, on r²SCAN's bands with spin–orbit coupling", "program": "The DFT code and BoltzTraP2 26.3.1", "known_error": "In our only tests with gaps over 1 eV in r²SCAN, on three oxides and TiCoSb, whose gaps reach 2.2 eV, it fell short of all 14 measured coefficients, typically by a third."}, "notes": ["BoltzTraP2 interpolated the bands from 330 k-points that symmetry leaves distinct, and misses further points near the edges by about 2 meV.", "Each mass is that of one parabolic band with as many holes and the same conductivity or Seebeck coefficient.", "The values without an axis are for grains of all orientations side by side. In so low a symmetry the axes are the conductivity's principal ones, which are found anew at each doping and temperature.", "While one sign of carrier conducts, the coefficient depends on how the relaxation time changes with energy, and not on its length. The second set of values has scattering in proportion to the density of states, which in doped crystals missed measurements by more, nearly always falling short, and sometimes had the wrong sign.", "Doping only moves the Fermi level in the static crystal's bands, which is crude at 10²¹ per cm³. Phonon drag and polarons are left out, and whether the crystal can be so doped or so heated isn't calculated.", "The remaining notes are on the crystal's structure and ground state.", "The gap in r²SCAN is typically 20 to 30% too narrow, by our tests."], "caution": "Some of these results are doubtful; see the notes after them.", "structure": {"cell": {"a": 9.515, "b": 8.683, "c": 5.108, "beta": 97.12}, "sites": [["Zn", "8f", 0.1846, 0.0968, 0.293], ["Ga", "4e", 0, 0.4123, 0.25], ["As", "4e", 0, 0.7642, 0.25], ["O", "8f", 0.102, 0.2611, 0.0728], ["O", "8f", 0.1066, 0.4097, 0.6214], ["O", "8f", 0.123, 0.1034, 0.6436]], "relaxed_in": "r²SCAN", "starting_structure": "a calculated one from the Alexandria database"}, "values": {"net_doping_per_cm3": [1e+18, 1e+19, 1e+20, 1e+21], "seebeck_coefficient_microvolt_per_K": {"300 K": [780, 581, 383, 187], "600 K": [846, 648, 450, 253], "900 K": [886, 688, 489, 292]}, "seebeck_coefficient_with_scattering_by_density_of_states_microvolt_per_K": {"300 K": [748, 550, 352, 160], "600 K": [820, 622, 424, 228], "900 K": [866, 668, 469, 272]}, "seebeck_coefficient_by_axis_microvolt_per_K": {"best conducting": {"300 K": [773, 574, 376, 178], "600 K": [828, 629, 431, 232], "900 K": [860, 662, 464, 265]}, "second": {"300 K": [813, 615, 417, 221], "600 K": [887, 689, 491, 294], "900 K": [922, 724, 525, 327]}, "third": {"300 K": [789, 591, 393, 201], "600 K": [886, 688, 490, 296], "900 K": [932, 734, 535, 338]}}, "conductivity_over_relaxation_time_1e18_per_ohm_m_s": {"300 K": [0.008, 0.08, 0.79, 7.2], "600 K": [0.0052, 0.052, 0.52, 4.9], "900 K": [0.0039, 0.039, 0.39, 3.8]}, "conductivity_over_relaxation_time_by_axis_1e18_per_ohm_m_s": {"best conducting": {"300 K": [0.018, 0.18, 1.8, 16], "600 K": [0.011, 0.11, 1.1, 9.9], "900 K": [0.0073, 0.073, 0.72, 6.8]}, "second": {"300 K": [0.003, 0.03, 0.3, 2.9], "600 K": [0.0027, 0.027, 0.27, 2.6], "900 K": [0.0024, 0.024, 0.24, 2.4]}, "third": {"300 K": [0.0029, 0.028, 0.28, 2.6], "600 K": [0.0023, 0.023, 0.23, 2.2], "900 K": [0.0021, 0.021, 0.21, 2.1]}}, "fermi_level_below_the_valence_band_top_eV": {"300 K": [-0.18, -0.12, -0.06, 0.0], "600 K": [-0.42, -0.3, -0.18, -0.06], "900 K": [-0.67, -0.49, -0.31, -0.13]}, "conductivity_mass_in_electron_masses": {"300 K": [3.5, 3.5, 3.6, 3.9], "600 K": [5.4, 5.4, 5.4, 5.7], "900 K": [7.2, 7.2, 7.2, 7.5]}, "seebeck_mass_in_electron_masses": {"300 K": [9.2, 9.2, 9.1, 8.5], "600 K": [7.7, 7.7, 7.7, 7.5], "900 K": [7.0, 7.0, 6.9, 6.8]}, "highest_power_factor_over_relaxation_time_1e10_W_per_m_K2_s": {"300 K": 25, "600 K": 31, "900 K": 32}, "doping_at_that_power_factor_per_cm3": {"300 K": 1e+21, "600 K": 1e+21, "900 K": 1e+21}, "seebeck_coefficient_at_that_power_factor_microvolt_per_K": {"300 K": 187, "600 K": 253, "900 K": 292}, "gap_of_these_bands_eV": 2.67}, "ground_state": {"method": "r²SCAN", "program": "dft", "energy_above_hull_meV_per_atom": 37, "magnetic_order": "none"}, "notes_on_the_results": {"notes": ["The bands have a gap of 2.67 eV, against a gap of 2.67 eV without spin–orbit coupling.", "Within 0.3 eV of their top, the valence bands have maxima at a point near k = (0.12, 0.15, −0.22) (one valley), at a point near k = (0.92, 0.02, −0.24) (2 valleys, 0.01 eV lower), at the zone-boundary point k = (1, 0, 0) (one valley, 0.04 eV lower), at a point near k = (0.68, 0.05, −0.39) (2 valleys, 0.11 eV lower) and further off at other points. Here k is in the reciprocal axes of the conventional cell. Valleys with a barrier of under 15 meV between them count as one.", "The highest power factor is sought among the dopings of 10¹⁷ to 10²¹ per cm³ that give the coefficient the carriers' own sign, and leave the Fermi level within 0.5 eV of the gap. At 300, 600 and 900 K it is still rising at one of those limits."]}, "run_times": {"this_property": ["r²SCAN+SOC single point with band energies, 4 runs (20 atoms, 48 k-points): from 29 s (bands at 130 k-points) to 40 s (bands at 60 k-points) on 16 vCPUs, summing to 2.2 min.", "BoltzTraP2, band interpolation and Boltzmann transport (20 atoms, 14 bands, 330 irreducible k-points): 8 s on 4 vCPUs (AMD EPYC).", "BoltzTraP2, band interpolation and search for valleys (20 atoms, 14 bands, 330 irreducible k-points): 5 s on 4 vCPUs (AMD EPYC).", "Together these used 37 vCPU-minutes."]}}